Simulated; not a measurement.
{"formula": "AgSiF5", "space_group": "C2/c", "property": "relaxed structure and formation energy", "method": {"name": "r²SCAN", "program": "dft", "known_error": "On oxides and halides in our tests, it missed measured formation enthalpies by 0.07 eV per atom and volumes by 1% on average. Its competing phases and elements may have used any of our builds. Put on one zero, their energies agreed within 0.13 meV per atom in nine of ten, but about one magnetic run in fifty ended in another state."}, "notes": ["A learned potential took the relaxation's first steps, and DFT finished it. No distortion of lower symmetry was looked for, except any that an order of spins or orbitals brings, so the crystal may be unstable against one.", "The hull is built from a list of measured and predicted phases of these elements, in the same method. Most of those were relaxed by a learned potential and then loosely by DFT, which in a few left the potential's cell as it was.", "In our tests the cohesive energies of 22 transition metals missed by 0.4 eV per atom on average, and a compound carries its elements' errors in proportion.", "A label such as F1 counts that element's sites, in the structure's order.", "The formation energy is relative to fcc Ag, diamond Si and F₂ molecules.", "Our list of phases has no other structure of this formula, so none was compared.", "r²SCAN puts Cu's and Ag's filled d levels too high, so such a compound's gap is typically 1 to 2 eV too narrow, and can close."], "values": {"formation_energy_eV_per_atom": -2.772, "energy_above_hull_meV_per_atom": 20, "cohesive_energy_eV_per_atom": 4.48, "band_gap_eV": 3.7, "gap_is_direct": false, "least_direct_gap_eV": 3.77, "density_g_per_cm3": 3.95, "volume_Å3_per_atom": 13.87, "magnetic_order": "none", "dimensions_of_bonding": 3, "is_polar": false, "nearest_neighbours_Å": {"Si–F": 1.66, "Ag–F": 2.53}, "neighbours": {"Ag": "8 F at 2.53 to 2.61 Å", "Si": "6 F (4 at 1.66 and 2 at 1.79 Å) [SiF₆ octahedron]", "F1": "2 Si at 1.79 Å (144° apart)", "F2": "1 Si at 1.66 Å and 2 Ag at 2.53 and 2.54 Å", "F3": "1 Si at 1.66 Å and 2 Ag at 2.55 and 2.61 Å"}, "shortest_distances_of_other_pairs_Å": {"Si–Si": 3.4, "Ag–Si": 3.42, "Ag–Ag": 3.86}, "lowest_mixture_of_other_formulas": [{"formula": "Ag2SiF6", "space_group": "C2/m", "share_of_atoms": 0.643, "formation_energy_eV_per_atom": -2.465, "structure_is_from": "Alexandria"}, {"formula": "SiF4", "space_group": "I-43m", "share_of_atoms": 0.357, "formation_energy_eV_per_atom": -3.381, "structure_is_from": "the Materials Project"}], "energy_above_that_mixture_meV_per_atom": 20}, "structure": {"cell": {"a": 8.318, "b": 9.614, "c": 6.024, "beta": 126.26}, "sites": [["Ag", "4e", 0, 0.1259, 0.25], ["Si", "4c", 0.25, 0.25, 0], ["F", "4e", 0, 0.6926, 0.25], ["F", "8f", 0.1702, 0.095, 0.0164], ["F", "8f", 0.236, 0.3051, 0.2495]], "relaxed_in": "r²SCAN", "before_relaxation": {"source": "a calculated one from the Alexandria database", "space_group": "C2/c", "cell": {"a": 8.341, "b": 9.893, "c": 6.166, "beta": 125.53}, "sites": [["Ag", "4e", 0, 0.1234, 0.25], ["Si", "4c", 0.25, 0.25, 0], ["F", "4e", 0, 0.6934, 0.25], ["F", "8f", 0.1682, 0.0979, 0.0193], ["F", "8f", 0.2306, 0.3072, 0.2403]]}}, "notes_on_the_results": {"notes": ["Through its 8 F, Ag shares edges with 4 Ag and 2 Si, and corners with 4 Si. Through its 6 F, Si shares edges with 2 Ag, and corners with 4 Ag and 2 Si (Si–F–Si 144°).", "No moments survive from a start with parallel spins.", "The band gap is indirect, from a point near k = (0.1, 0, 0.34) to Γ. The least direct gap lies at Γ. Here k is in the reciprocal axes of the conventional cell."]}, "run_times": {"relaxation_and_ground_state": ["The learned potential PET-MAD, first guess at the structure, which DFT may not use (14 atoms): 18 s on 4 vCPUs (AMD EPYC).", "r²SCAN single point (14 atoms, 48 k-points, spin-polarised): 10 s on 4 vCPUs (AMD EPYC).", "r²SCAN relaxation (14 atoms, 48 k-points, 8 steps): 21 s on 4 vCPUs (AMD EPYC).", "r²SCAN relaxation (14 atoms, 192 k-points, 2 steps): 9 s on 16 vCPUs (AMD EPYC).", "r²SCAN single point with band energies (14 atoms, 48 k-points, bands at 97 k-points): 9 s on 16 vCPUs (AMD EPYC).", "r²SCAN single point with band energies (14 atoms, 48 k-points, bands at 15 k-points): 11 s on 4 vCPUs (AMD EPYC).", "Together these used 8.8 vCPU-minutes."]}}